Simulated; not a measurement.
{"formula": "Y6Ir5Au", "space_group": "Cmmm", "property": "electric field gradients and quadrupole couplings", "method": {"name": "r²SCAN", "program": "dft", "known_error": "In our tests on 74 crystals, none a known magnet or with a U, 83 quadrupole couplings lay typically 10% from the measured ones, but small ones can be far off, and in four salts with nearly degenerate d orbitals Fe's Mössbauer splittings were mostly 1.6 to 3 times too large."}, "notes": ["Spin–orbit coupling is left out, which can move the gradients at and beside Ir and Au. In our tests it moved some heavy elements' by next to nothing, and Bi's in Bi₂Se₃ by over half.", "The gradients are those of the magnetic state, whose order, uneven filling of the orbitals or slight distortion can give a site a gradient or an asymmetry that the structure's symmetry forbids.", "The remaining notes are on the crystal's structure and ground state.", "The magnetic orders were compared without spin–orbit coupling, which is strong on Ir, and can change which is lowest."], "caution": "Some of these results are doubtful; see the notes after them.", "structure": {"cell": {"a": 4.878, "b": 14.633, "c": 6.872}, "sites": [["Y", "4k", 0, 0, 0.244], ["Y", "8n", 0, 0.3306, 0.2479], ["Ir", "2b", 0.5, 0, 0], ["Ir", "4i", 0, 0.1663, 0], ["Ir", "4j", 0, 0.1662, 0.5], ["Au", "2c", 0.5, 0, 0.5]], "relaxed_in": "r²SCAN", "starting_structure": "a calculated one from the Alexandria database"}, "values": {"sites": null}, "ground_state": {"method": "r²SCAN", "program": "dft", "energy_above_hull_meV_per_atom": 13, "magnetic_order": "ferromagnetic", "kind_of_order_is_decided_in_this_method": false}, "notes_on_the_results": {"notes": ["The gradients are for atoms at rest. Vzz is the tensor's principal value of largest size, in 10²¹ V/m², and η its asymmetry. C_Q is the size of eQVzz/h, for ¹⁹⁷Au, which has spin 3/2 and Q = +547 mb (Stone, IAEA, INDC(NDS)-0833, 2021). A site's number counts its element's sites in the structure's order. None is given as a value, since a gradient at Au didn't settle.", "The gradient at Au didn't settle, since its Vzz of about −1.12 changes by 0.60 on a coarser mesh of k-points.", "Vzz at other sites: Y1 −1.97 (with η = 0.88, so of unsure sign), Y2 +1.23 (with η = 0.80, so of unsure sign), Ir1 +3.50 (with η = 0.82, so of unsure sign), Ir2 −2.15, Ir3 −2.48.", "At another element's site that isn't called unsure, a coarser mesh of k-points may change the gradient by up to a quarter, or by 0.04 × 10²¹ V/m² where it is small.", "The remaining notes are on the crystal's structure and ground state.", "The magnetic order is undecided, since the lowest states are too close to rank with confidence. DFT often gives a metal weak moments that the real one lacks, so this one's may not be real."]}, "run_times": {"this_property": ["r²SCAN single point with electric field gradients, 2 runs (12 atoms, spin-polarised, 800 eV cutoff): 1.9 min (420 k-points) and 3.8 min (756 k-points) on 16 vCPUs (AMD EPYC)."]}}